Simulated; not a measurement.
{"formula": "C12H14Br2N2Zn", "space_group": "C2/c", "property": "spin–orbit splittings at the band edges", "method": {"name": "r²SCAN with spin–orbit coupling", "program": "dft", "known_error": "In our tests on 11 semiconductors with no atom heavier than tellurium, r²SCAN's split-off energies were typically 5% under the measured ones (in Carrier and Wei, arXiv:cond-mat/0403409), while its gaps are usually too narrow, and its spin splittings have had only one test against measurement (Sakano et al., arXiv:1205.3005)."}, "notes": ["The bands, and so the gap, were made self-consistent with spin–orbit coupling, with no atom moved.", "The crystal has an inversion, which with time reversal keeps every level twofold, so no band's spins are split.", "Coordinates of k are in the reciprocal axes of the conventional cell.", "The remaining notes are on the crystal's structure and ground state.", "In a crystal of molecules, the gap in r²SCAN+rVV10 was typically 35 to 45% narrower than by G₀W₀ in our tests."], "structure": {"cell": {"a": 24.946, "b": 4.842, "c": 12.014, "beta": 111.37}, "sites": [["N", "8f", 0.0602, 0.1953, 0.2132], ["H", "8f", 0.0442, 0.244, 0.1242], ["H", "8f", 0.0654, 0.376, 0.2599], ["H", "8f", 0.0843, 0.1998, 0.5856], ["H", "8f", 0.1535, 0.2705, 0.4088], ["H", "8f", 0.1748, 0.4676, 0.6425], ["H", "8f", 0.2446, 0.0051, 0.4654], ["H", "8f", 0.2554, 0.3652, 0.832], ["Zn", "4e", 0, 0.9654, 0.25], ["C", "8f", 0.114, 0.0508, 0.244], ["C", "8f", 0.1196, 0.1561, 0.6687], ["C", "8f", 0.1587, 0.109, 0.351], ["C", "8f", 0.1706, 0.305, 0.7009], ["C", "8f", 0.2096, 0.0406, 0.8821], ["C", "8f", 0.2157, 0.2481, 0.8076], ["Br", "8f", 0.0488, 0.3208, 0.919]], "relaxed_in": "r²SCAN+rVV10", "starting_structure": "a measured one from the Crystallography Open Database"}, "values": {"r²SCAN_gap_without_the_coupling_eV": 4.18, "r²SCAN_gap_with_the_coupling_eV": 4.18, "valence_top_at": "near k = (0.03, 0.47, 0)", "conduction_bottom_at": "Γ", "valence_spin_splitting_meV": 0, "valence_spin_splitting_coefficient_α_eV_Å": 0, "conduction_spin_splitting_meV": 0, "conduction_spin_splitting_coefficient_α_eV_Å": 0}, "ground_state": {"method": "r²SCAN+rVV10", "program": "dft", "energy_above_hull_meV_per_atom": 133, "magnetic_order": "none"}, "notes_on_the_results": {"notes": ["Without the coupling, neither edge is a threefold level that lies clear of the other bands, so no split-off energy is given.", "The remaining notes are on the crystal's structure and ground state.", "Its volume ends 7% smaller than in the measured structure from which it began. The calculation leaves out thermal and zero-point expansion."]}, "run_times": {"this_property": ["r²SCAN single point, 2 runs (62 atoms): 4 s (15 k-points) and 20 s (60 k-points) on 16 vCPUs.", "r²SCAN single point with band energies, 3 runs (62 atoms, 15 k-points): from 9 s (bands at 17 k-points) to 40 s (bands at 57 k-points) on 16 vCPUs, summing to 73 s.", "r²SCAN+SOC single point with band energies (62 atoms, 15 k-points, with a search for the band edges over many further k-points): 21 s on 16 vCPUs (AMD EPYC).", "Together these used 31 vCPU-minutes."]}}